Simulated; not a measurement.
{"formula": "C20H12MnN2O4", "space_group": "C2/c", "property": "phonon spectrum", "method": {"name": "harmonic phonons by finite displacements in r²SCAN+rVV10", "program": "The DFT code for the forces and phonopy 4.13 for the interpolation, with our own scripts for the force constants and sums", "known_error": "In our tests of r²SCAN on magnetic insulators, mostly with a U, the highest optical frequency at Γ, without any longitudinal shift, was typically 1% from the measured one and at worst 35% (17 crystals), and the entropy, which lacks the spins' part, up to 22% too low (4)."}, "notes": ["The force constants are from frozen waves at 6 distinct wavevectors, on a superlattice that is at least 18 Å across.", "The LO–TO splitting is from Born charges and ε∞ found by perturbation theory with PBEsol+U, on the crystal as relaxed in PBEsol+U, with a U of 3.9 eV on Mn, so the longitudinal modes and the highest frequency are less sure than the rest.", "The sums over the modes are given whether or not the crystal survives to each temperature, and leave out anharmonicity, thermal expansion and the spins' part.", "An instability between the calculated wavevectors could be missed, as could a weak one to a uniform strain.", "The Debye temperature is that of a Debye spectrum with the same mean frequency, and can lie far from the usual one, which rests on the sound waves.", "The dispersion's lines are in the reciprocal axes of the conventional cell, and run from Γ up to the wave that doubles the primitive cell. A point with * is interpolated, which is least sure for the lowest branches, and can make a real mode imaginary. At ζ = 0 the longitudinal modes have their shift for that direction. Only the lowest and the highest modes are listed, and … stands for the rest.", "Wavevectors q are in the reciprocal axes of the conventional cell.", "The remaining notes are on the crystal's structure and ground state.", "Without a U, the gap in r²SCAN+rVV10 of a compound with moments on an open d shell can be several times too narrow.", "r²SCAN+rVV10 can choose the wrong magnetic order, or give one to a crystal that really has none."], "caution": "Some of these results are doubtful; see the notes after them.", "structure": {"cell": {"a": 17.295, "b": 10.152, "c": 9.158, "beta": 96.09}, "sites": [["N", "8f", 0.057, 0.2344, 0.3645], ["H", "8f", 0.0571, 0.3132, 0.8402], ["H", "8f", 0.1335, 0.1393, 0.515], ["H", "8f", 0.1566, 0.4398, 1.0037], ["H", "8f", 0.1833, 0.1549, 0.7709], ["H", "8f", 0.2037, 0.3432, 0.6041], ["H", "8f", 0.1937, 0.2115, 0.2335], ["Mn", "4e", 0, 0.0491, 0.25], ["C", "8f", 0.0317, 0.3515, 0.3076], ["C", "8f", 0.0317, 0.4059, 0.8006], ["C", "8f", 0.0646, 0.4733, 0.3574], ["C", "8f", 0.1084, 0.0996, 1.0057], ["C", "8f", 0.1163, 0.2344, 0.4687], ["C", "8f", 0.129, 0.4691, 0.4646], ["C", "8f", 0.155, 0.3493, 0.5198], ["C", "8f", 0.182, 0.1765, 1.0025], ["C", "8f", 0.2131, 0.1978, 0.8698], ["C", "8f", 0.2195, 0.2288, 0.1323], ["O", "8f", 0.0652, 0.0876, 0.8869], ["O", "8f", 0.0959, 0.0519, 0.1283]], "relaxed_in": "r²SCAN+rVV10", "starting_structure": "a measured one from the Crystallography Open Database"}, "values": {"has_imaginary_modes": null, "highest_frequency_cm-1": 3202, "optical_frequencies_at_gamma_cm-1": [42, 43, 56, 57, 58, 58, 62, 67, 78, 79, 81, 85, 86, 95, 96, 97, 100, 114, 118, 123, 127, 140, 142, 147, 152, 155, 156, 165, 167, 173, 186, 190, 195, 211, 213, 213, 227, 232, 234, 234, 246, 251, 259, 260, 279, 279, 280, 286, 303, 368, 375, 408, 409, 421, 423, 426, 427, 431, 433, 452, 457, 481, 481, 501, 502, 505, 507, 521, 521, 546, 547, 554, 559, 566, 566, 573, 582, 619, 620, 642, 643, 643, 643, 698, 698, 703, 703, 728, 728, 740, 741, 744, 749, 751, 753, 784, 785, 803, 807, 809, 810, 824, 825, 845, 846, 860, 863, 871, 874, 875, 878, 880, 882, 900, 901, 901, 902, 959, 959, 960, 960, 997, 999, 999, 1000, 1001, 1003, 1003, 1004, 1020, 1021, 1044, 1045, 1056, 1058, 1071, 1072, 1103, 1104, 1109, 1109, 1121, 1122, 1150, 1153, 1158, 1159, 1169, 1170, 1173, 1173, 1185, 1186, 1230, 1231, 1245, 1245, 1246, 1247, 1292, 1293, 1310, 1311, 1342, 1342, 1360, 1362, 1372, 1373, 1375, 1376, 1377, 1381, 1392, 1397, 1420, 1422, 1431, 1432, 1445, 1445, 1452, 1452, 1479, 1480, 1516, 1516, 1526, 1526, 1539, 1540, 1553, 1564, 1577, 1597, 1597, 1606, 1615, 1616, 1617, 1628, 1628, 1629, 1629, 1632, 1646, 1648, 3167, 3167, 3167, 3167, 3168, 3168, 3176, 3176, 3177, 3178, 3178, 3178, 3182, 3183, 3184, 3184, 3184, 3185, 3185, 3185, 3201, 3201, 3202, 3202], "frequencies_at_zone_boundary_cm-1": {"q = (1, 0, 1/2)": [18, 18, 36, 36, 45, 45, 65, 65, 70, 70, 73, 73, 87, 87, 94, 94, 103, 103, 114, 114, 118, 118, 122, 122, 140, 140, 146, 146, 160, 160, 164, 164, 172, 172, 189, 189, 193, 193, 217, 217, 234, 234, 248, 248, 259, 259, 272, 272, 279, 279, 311, 311, 357, 357, 408, 408, 422, 422, 427, 427, 432, 432, 448, 448, 481, 481, 502, 502, 516, 516, 521, 521, 546, 546, 549, 549, 566, 566, 585, 585, 620, 620, 642, 642, 644, 644, 692, 692, 704, 704, 728, 728, 741, 741, 746, 746, 751, 751, 783, 783, 808, 808, 815, 815, 825, 825, 845, 845, 859, 859, 872, 872, 878, 878, 882, 882, 900, 900, 902, 902, 959, 959, 961, 961, 998, 998, 999, 999, 1003, 1003, 1003, 1003, 1020, 1020, 1044, 1044, 1057, 1057, 1072, 1072, 1103, 1103, 1110, 1110, 1121, 1121, 1151, 1151, 1159, 1159, 1170, 1170, 1173, 1173, 1186, 1186, 1230, 1230, 1245, 1245, 1247, 1247, 1292, 1292, 1311, 1311, 1342, 1342, 1361, 1361, 1373, 1373, 1376, 1376, 1386, 1386, 1390, 1390, 1421, 1421, 1431, 1431, 1445, 1445, 1452, 1452, 1480, 1480, 1516, 1516, 1526, 1526, 1539, 1539, 1574, 1574, 1582, 1582, 1597, 1597, 1617, 1617, 1626, 1626, 1628, 1628, 1630, 1630, 1647, 1647, 3166, 3166, 3167, 3167, 3168, 3168, 3176, 3176, 3177, 3177, 3178, 3178, 3183, 3183, 3183, 3183, 3184, 3184, 3185, 3185, 3201, 3201, 3202, 3202], "q = (0, 0, 1/2)": [24, 24, 40, 40, 43, 43, 57, 57, 68, 68, 78, 78, 82, 82, 88, 88, 94, 94, 98, 98, 109, 109, 122, 122, 141, 141, 149, 149, 156, 156, 170, 170, 178, 178, 193, 193, 210, 210, 227, 227, 234, 234, 248, 248, 251, 251, 261, 261, 279, 279, 299, 299, 371, 371, 408, 408, 422, 422, 427, 427, 433, 433, 456, 456, 481, 481, 501, 501, 506, 506, 521, 521, 546, 546, 557, 557, 566, 566, 578, 578, 620, 620, 642, 642, 644, 644, 698, 698, 703, 703, 728, 728, 740, 740, 747, 747, 751, 751, 784, 784, 807, 807, 809, 809, 824, 824, 845, 845, 861, 861, 874, 874, 876, 876, 881, 881, 899, 899, 903, 903, 959, 959, 961, 961, 996, 996, 1001, 1001, 1002, 1002, 1004, 1004, 1020, 1020, 1044, 1044, 1057, 1057, 1072, 1072, 1103, 1103, 1110, 1110, 1121, 1121, 1151, 1151, 1159, 1159, 1170, 1170, 1172, 1172, 1187, 1187, 1230, 1230, 1245, 1245, 1247, 1247, 1292, 1292, 1310, 1310, 1342, 1342, 1361, 1361, 1373, 1373, 1376, 1376, 1377, 1377, 1394, 1394, 1422, 1422, 1431, 1431, 1444, 1444, 1452, 1452, 1480, 1480, 1516, 1516, 1526, 1526, 1540, 1540, 1559, 1559, 1597, 1597, 1609, 1609, 1616, 1616, 1620, 1620, 1629, 1629, 1630, 1630, 1647, 1647, 3166, 3166, 3167, 3167, 3168, 3168, 3176, 3176, 3177, 3177, 3178, 3178, 3183, 3183, 3183, 3183, 3184, 3184, 3185, 3185, 3201, 3201, 3202, 3202], "q = (1/2, 1/2, 0)": [24, 32, 40, 41, 49, 54, 59, 63, 63, 71, 79, 82, 85, 88, 88, 91, 92, 102, 107, 109, 115, 118, 121, 122, 137, 141, 143, 147, 152, 158, 163, 167, 170, 178, 186, 189, 198, 205, 226, 226, 234, 234, 247, 251, 252, 257, 261, 273, 277, 281, 298, 314, 359, 371, 408, 409, 422, 422, 427, 427, 431, 433, 449, 455, 481, 481, 501, 502, 506, 517, 521, 522, 546, 546, 548, 556, 566, 566, 578, 585, 620, 620, 642, 643, 643, 643, 693, 698, 703, 704, 728, 729, 740, 740, 745, 747, 750, 756, 783, 785, 806, 809, 810, 815, 824, 826, 845, 846, 858, 861, 872, 873, 877, 877, 880, 881, 900, 901, 902, 902, 958, 959, 961, 961, 997, 999, 999, 1001, 1002, 1002, 1003, 1004, 1020, 1020, 1044, 1044, 1056, 1057, 1072, 1072, 1103, 1104, 1109, 1109, 1121, 1123, 1151, 1152, 1158, 1159, 1170, 1170, 1172, 1173, 1186, 1187, 1230, 1231, 1244, 1245, 1246, 1247, 1292, 1292, 1310, 1310, 1342, 1342, 1360, 1362, 1372, 1373, 1375, 1375, 1378, 1388, 1391, 1398, 1421, 1421, 1431, 1432, 1444, 1445, 1452, 1452, 1479, 1479, 1516, 1516, 1526, 1526, 1540, 1540, 1558, 1566, 1578, 1596, 1597, 1598, 1611, 1616, 1617, 1628, 1628, 1629, 1629, 1638, 1645, 1648, 3166, 3167, 3167, 3167, 3168, 3168, 3176, 3176, 3177, 3177, 3178, 3178, 3182, 3183, 3184, 3184, 3184, 3184, 3185, 3185, 3201, 3201, 3202, 3202], "q = (1/2, 1/2, 1/2)": [27, 37, 45, 46, 51, 54, 54, 67, 70, 71, 76, 83, 85, 86, 89, 93, 94, 102, 106, 109, 110, 117, 118, 119, 135, 140, 148, 148, 150, 154, 165, 167, 172, 179, 193, 194, 196, 202, 225, 226, 233, 233, 239, 249, 249, 260, 271, 277, 279, 279, 292, 314, 352, 375, 408, 408, 422, 422, 427, 427, 432, 433, 448, 456, 481, 481, 501, 503, 506, 516, 521, 522, 546, 546, 548, 558, 566, 566, 576, 586, 619, 620, 641, 642, 643, 645, 693, 698, 703, 704, 728, 729, 739, 740, 746, 747, 751, 753, 782, 786, 805, 807, 811, 816, 824, 825, 845, 846, 858, 862, 871, 875, 877, 878, 879, 884, 899, 900, 902, 903, 958, 959, 960, 961, 997, 999, 999, 1001, 1001, 1002, 1003, 1004, 1020, 1020, 1044, 1044, 1056, 1057, 1071, 1072, 1103, 1103, 1110, 1110, 1121, 1122, 1150, 1152, 1158, 1159, 1170, 1170, 1172, 1173, 1186, 1186, 1230, 1230, 1245, 1245, 1246, 1247, 1292, 1292, 1310, 1311, 1342, 1342, 1361, 1361, 1373, 1373, 1375, 1376, 1378, 1387, 1390, 1395, 1421, 1422, 1431, 1432, 1444, 1445, 1452, 1452, 1479, 1479, 1516, 1516, 1526, 1526, 1539, 1540, 1560, 1577, 1579, 1596, 1597, 1610, 1612, 1617, 1617, 1625, 1628, 1628, 1629, 1633, 1646, 1646, 3166, 3167, 3167, 3167, 3168, 3168, 3176, 3176, 3177, 3178, 3178, 3178, 3183, 3183, 3183, 3183, 3184, 3184, 3185, 3185, 3201, 3201, 3202, 3202], "q = (1, 0, 0)": [33, 37, 38, 41, 46, 49, 55, 56, 59, 62, 66, 80, 84, 90, 96, 98, 98, 107, 108, 111, 116, 124, 126, 127, 140, 142, 142, 142, 161, 163, 165, 166, 167, 173, 179, 185, 196, 197, 214, 220, 233, 235, 246, 246, 252, 269, 274, 275, 278, 279, 306, 314, 342, 372, 408, 409, 422, 423, 426, 427, 430, 433, 446, 451, 481, 481, 501, 502, 515, 518, 521, 522, 545, 546, 547, 553, 566, 566, 581, 588, 619, 620, 642, 642, 643, 643, 693, 693, 704, 704, 728, 729, 740, 741, 746, 747, 749, 752, 780, 788, 805, 812, 814, 817, 824, 825, 845, 845, 857, 860, 873, 873, 876, 877, 879, 882, 900, 901, 902, 902, 958, 958, 960, 961, 995, 999, 1001, 1001, 1001, 1002, 1004, 1004, 1020, 1020, 1044, 1045, 1056, 1057, 1071, 1073, 1103, 1104, 1109, 1110, 1121, 1123, 1150, 1152, 1158, 1159, 1170, 1170, 1171, 1173, 1186, 1186, 1230, 1231, 1244, 1245, 1246, 1247, 1292, 1292, 1310, 1311, 1341, 1343, 1360, 1362, 1373, 1373, 1375, 1376, 1379, 1388, 1391, 1401, 1421, 1421, 1431, 1431, 1444, 1445, 1452, 1452, 1479, 1480, 1516, 1516, 1526, 1526, 1540, 1540, 1561, 1567, 1583, 1586, 1596, 1597, 1609, 1616, 1617, 1627, 1628, 1629, 1629, 1639, 1646, 1652, 3166, 3167, 3167, 3167, 3168, 3168, 3176, 3176, 3177, 3177, 3178, 3178, 3182, 3183, 3183, 3184, 3184, 3184, 3185, 3185, 3201, 3201, 3202, 3202]}, "dispersion_cm-1": {"(ζ, 0, 0)": {"ζ = 0": [0, 0, 0, 42, 44, 56, 57, 58, 58, 63, 67, 78, 79, 81, 85, 86, 95, "…", 3185, 3201, 3201, 3202, 3202], "ζ = 1/2*": [23, 27, 35, 39, 45, 52, 55, 59, 62, 63, 74, 75, 80, 85, 87, "…", 3185, 3185, 3185, 3201, 3201, 3202, 3202], "ζ = 1": [33, 37, 38, 41, 46, 49, 55, 56, 59, 62, 66, 80, 84, 90, 96, "…", 3185, 3201, 3201, 3202, 3202]}, "(0, ζ, 0)": {"ζ = 0": [0, 0, 0, 42, 43, 56, 57, 58, 58, 62, 67, 78, 79, 81, 85, 86, 95, "…", 3185, 3201, 3201, 3202, 3202], "ζ = 1/2*": [21, 33, 42, 44, 52, 56, 60, 64, 65, 72, 75, 80, 82, 86, 91, "…", 3185, 3201, 3201, 3202, 3202], "ζ = 1": [33, 37, 38, 41, 46, 49, 55, 56, 59, 62, 66, 80, 84, 90, 96, "…", 3185, 3201, 3201, 3202, 3202]}, "(0, 0, ζ)": {"ζ = 0": [0, 0, 0, 42, 43, 56, 57, 58, 58, 62, 67, 78, 79, 81, 85, 86, 95, "…", 3185, 3201, 3201, 3202, 3202], "ζ = 1/4*": [10, 21, 31, 40, 44, 49, 51, 58, 61, 70, 73, 75, 82, 83, 86, "…", 3185, 3185, 3201, 3201, 3202, 3202], "ζ = 1/2": [24, 24, 40, 40, 43, 43, 57, 57, 68, 68, 78, 78, 82, 82, 88, 88, 94, 94, 98, 98, 109, 109, 122, 122, 141, 141, 149, 149, 156, 156, "…", 3183, 3183, 3184, 3184, 3185, 3185, 3201, 3201, 3202, 3202]}}, "density_of_states": {"bin_width_cm-1": 200, "percent_of_modes": [16, 7, 11, 9, 12, 12, 9, 9, 5, 0, 0, 0, 0, 0, 0, 9, 2]}, "mean_frequency_cm-1": 1052, "mean_frequency_by_element_cm-1": {"N": 726, "H": 1659, "Mn": 185, "C": 877, "O": 485}, "debye_temperature_of_the_mean_frequency_K": 2018, "widest_gap_cm-1": 1514, "branch_groups": [{"branches": 24, "range_cm-1": [0, 128], "kinetic_energy_percent": {"C": 65, "O": 17}}, {"branches": 28, "range_cm-1": [135, 315], "kinetic_energy_percent": {"C": 41, "O": 30, "Mn": 16}}, {"branches": 2, "range_cm-1": [342, 375], "kinetic_energy_percent": {"O": 67, "C": 23}}, {"branches": 2, "range_cm-1": [407, 409], "kinetic_energy_percent": {"C": 56, "N": 26, "H": 18}}, {"branches": 6, "range_cm-1": [421, 434], "kinetic_energy_percent": {"C": 72, "H": 18}}, {"branches": 2, "range_cm-1": [446, 458], "kinetic_energy_percent": {"C": 64, "O": 18, "H": 16}}, {"branches": 2, "range_cm-1": [481, 481], "kinetic_energy_percent": {"C": 67, "N": 23, "H": 10}}, {"branches": 6, "range_cm-1": [501, 522], "kinetic_energy_percent": {"C": 61, "O": 19, "H": 13}}, {"branches": 6, "range_cm-1": [545, 566], "kinetic_energy_percent": {"C": 66, "O": 17, "H": 13}}, {"branches": 2, "range_cm-1": [573, 588], "kinetic_energy_percent": {"O": 51, "C": 41}}, {"branches": 2, "range_cm-1": [619, 620], "kinetic_energy_percent": {"C": 61, "H": 20, "N": 19}}, {"branches": 4, "range_cm-1": [641, 645], "kinetic_energy_percent": {"C": 79, "N": 15}}, {"branches": 4, "range_cm-1": [692, 704], "kinetic_energy_percent": {"C": 71, "O": 21}}, {"branches": 2, "range_cm-1": [728, 729], "kinetic_energy_percent": {"C": 57, "N": 35}}, {"branches": 6, "range_cm-1": [739, 756], "kinetic_energy_percent": {"C": 68, "H": 23}}, {"branches": 2, "range_cm-1": [780, 788], "kinetic_energy_percent": {"H": 75, "C": 22}}, {"branches": 4, "range_cm-1": [803, 817], "kinetic_energy_percent": {"H": 38, "C": 35, "O": 27}}, {"branches": 2, "range_cm-1": [824, 826], "kinetic_energy_percent": {"C": 84}}, {"branches": 2, "range_cm-1": [845, 846], "kinetic_energy_percent": {"C": 87}}, {"branches": 2, "range_cm-1": [857, 863], "kinetic_energy_percent": {"C": 60, "O": 34}}, {"branches": 6, "range_cm-1": [871, 884], "kinetic_energy_percent": {"H": 49, "C": 45}}, {"branches": 4, "range_cm-1": [899, 903], "kinetic_energy_percent": {"C": 56, "H": 28, "N": 14}}, {"branches": 4, "range_cm-1": [958, 961], "kinetic_energy_percent": {"H": 67, "C": 32}}, {"branches": 8, "range_cm-1": [995, 1004], "kinetic_energy_percent": {"H": 72, "C": 28}}, {"branches": 2, "range_cm-1": [1020, 1021], "kinetic_energy_percent": {"H": 75, "C": 25}}, {"branches": 2, "range_cm-1": [1044, 1045], "kinetic_energy_percent": {"C": 64, "H": 35}}, {"branches": 2, "range_cm-1": [1056, 1058], "kinetic_energy_percent": {"C": 86, "H": 13}}, {"branches": 2, "range_cm-1": [1071, 1073], "kinetic_energy_percent": {"C": 56, "H": 35}}, {"branches": 4, "range_cm-1": [1103, 1110], "kinetic_energy_percent": {"H": 56, "C": 39}}, {"branches": 2, "range_cm-1": [1121, 1123], "kinetic_energy_percent": {"H": 47, "C": 40, "N": 14}}, {"branches": 4, "range_cm-1": [1150, 1160], "kinetic_energy_percent": {"H": 54, "C": 37}}, {"branches": 4, "range_cm-1": [1169, 1173], "kinetic_energy_percent": {"H": 55, "C": 35}}, {"branches": 2, "range_cm-1": [1185, 1187], "kinetic_energy_percent": {"H": 64, "C": 30}}, {"branches": 2, "range_cm-1": [1230, 1231], "kinetic_energy_percent": {"H": 59, "C": 36}}, {"branches": 4, "range_cm-1": [1244, 1247], "kinetic_energy_percent": {"C": 56, "H": 39}}, {"branches": 2, "range_cm-1": [1291, 1293], "kinetic_energy_percent": {"H": 50, "C": 42}}, {"branches": 2, "range_cm-1": [1310, 1311], "kinetic_energy_percent": {"H": 77, "C": 23}}, {"branches": 2, "range_cm-1": [1341, 1343], "kinetic_energy_percent": {"C": 67, "N": 20, "H": 13}}, {"branches": 2, "range_cm-1": [1360, 1362], "kinetic_energy_percent": {"C": 77, "N": 18}}, {"branches": 8, "range_cm-1": [1372, 1401], "kinetic_energy_percent": {"C": 66, "O": 18, "H": 12}}, {"branches": 2, "range_cm-1": [1420, 1422], "kinetic_energy_percent": {"C": 74, "H": 25}}, {"branches": 2, "range_cm-1": [1431, 1432], "kinetic_energy_percent": {"C": 81, "H": 18}}, {"branches": 2, "range_cm-1": [1444, 1445], "kinetic_energy_percent": {"H": 53, "C": 42}}, {"branches": 2, "range_cm-1": [1451, 1453], "kinetic_energy_percent": {"C": 45, "H": 37, "N": 17}}, {"branches": 2, "range_cm-1": [1479, 1480], "kinetic_energy_percent": {"C": 68, "H": 31}}, {"branches": 2, "range_cm-1": [1516, 1516], "kinetic_energy_percent": {"C": 65, "H": 35}}, {"branches": 2, "range_cm-1": [1526, 1526], "kinetic_energy_percent": {"C": 72, "H": 25}}, {"branches": 2, "range_cm-1": [1539, 1541], "kinetic_energy_percent": {"C": 77, "H": 18}}, {"branches": 16, "range_cm-1": [1553, 1652], "kinetic_energy_percent": {"C": 83}}, {"branches": 6, "range_cm-1": [3166, 3168], "kinetic_energy_percent": {"H": 92}}, {"branches": 14, "range_cm-1": [3176, 3185], "kinetic_energy_percent": {"H": 92}}, {"branches": 4, "range_cm-1": [3201, 3202], "kinetic_energy_percent": {"H": 91}}], "zero_point_energy_meV_per_atom": 195.6, "vibrational_free_energy_meV_per_atom": {"50 K": 195, "100 K": 194, "200 K": 189, "298 K": 180, "600 K": 134, "1000 K": 35}, "vibrational_entropy_J_per_K_mol_atoms": {"50 K": 1.3, "100 K": 3.3, "200 K": 7.0, "298 K": 10.2, "600 K": 19.1, "1000 K": 28.3}, "isochoric_heat_capacity_J_per_K_mol_atoms": {"50 K": 2.0, "100 K": 3.9, "200 K": 6.8, "298 K": 9.5, "600 K": 16.0, "1000 K": 20.0}, "isochoric_specific_heat_at_298_K_J_per_g_K": 0.932, "mean_on_site_force_constant_N_per_m": {"N": 620, "H": 229, "Mn": 138, "C": 797, "O": 403}, "rms_displacement_along_one_axis_at_298_K_Å": null, "rms_displacement_along_one_axis_at_0_K_Å": null, "rms_displacement_by_axis_at_298_K_Å": null}, "ground_state": {"method": "r²SCAN+rVV10", "program": "dft", "energy_above_hull_meV_per_atom": 189, "magnetic_order": "antiferromagnetic"}, "notes_on_the_results": {"notes": ["The mode of 18 cm⁻¹ at q = (1, 0, 1/2) is within the calculation's noise of zero, and so might be imaginary.", "The optical frequencies at Γ are without the shift of the longitudinal modes, which takes none above the highest.", "The zone's boundary is listed only where a wave doubles the cell. The softest mode there has 60% of its kinetic energy on C, 15% on O and 10% on Mn. H moves furthest.", "A mode at Γ or on the zone's boundary is too soft, beside the calculation's noise, to be sure of its frequency or that it's real, so the displacements are unsettled and may be far off, and the sums at 50 to 200 K are less sure than the rest.", "The forces are those of its calculated antiferromagnetic order at 0 K.", "The remaining notes are on the crystal's structure and ground state.", "Its volume ends 6% smaller than in the measured structure from which it began."]}, "run_times": {"this_property": ["r²SCAN+rVV10 single point, 536 runs (spin-polarised): from 40 s (78 atoms, 48 k-points) to 7.0 min (156 atoms, 24 k-points) on 16 vCPUs, summing to 23 h.", "PBEsol+U single point, 2 runs (78 atoms, spin-polarised): 13 s (18 k-points) and 30 s (50 k-points) on 16 vCPUs (AMD EPYC).", "PBEsol+U relaxation (78 atoms, 18 k-points, spin-polarised, 11 steps): 82 s on 16 vCPUs (Intel Xeon).", "PBEsol+U single point with band energies, 2 runs (78 atoms, 50 k-points, spin-polarised): 37 s (bands at 15 k-points) and 59 s (bands at 51 k-points) on 16 vCPUs (AMD EPYC).", "PBEsol+U DFPT permittivity and Born charges with their ground state (78 atoms, 24 k-points, further k-points of its own for the field's response, spin-polarised): 1.7 min on 16 vCPUs (AMD EPYC).", "phonopy, phonon spectrum and thermal properties from given force constants (78 atoms): 71 s on 4 vCPUs (Intel Xeon).", "phonopy, phonon density of states from given force constants (78 atoms): 6 s on 4 vCPUs (Intel Xeon).", "phonopy, phonon dispersion from given force constants (78 atoms): 5 s on 4 vCPUs (Intel Xeon).", "Together these used 376 vCPU-hours."]}}